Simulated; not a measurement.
{"property": "migration barrier of a dopant or an impurity", "host": "NiSi2", "host_structure": "fluorite-type", "guest": "V", "defect": "V on a site of Ni, paired with a vacancy of Ni", "definition": "The highest point of the lowest path that was found on which the guest can travel without end in at least one direction, counted from the defect's lowest form (a form is a relaxed local minimum). As for diffusion in equilibrium, the path needn't pass through that form, though a guest that starts there has to get out of it first. Only paths on which the vacancy stays within 5.3 Å of the guest's site count, so the path has any way that the vacancy needs round the guest as well as their exchange. At most one host atom may be on a site of another element, and it has to stay near the guest. It leaves out the energy to form the vacancy.", "method": "Plane-wave PAW DFT in our DFT code, on the host's r²SCAN lattice, with the supercell fixed and all atoms free. Forms were relaxed from many starts and joined by climbing-image elastic bands, in r²SCAN at 420 eV, in 96 sites with 2×2×2 k-points. In all it took 49 relaxations and 54 bands in r²SCAN. r²SCAN's barrier is from single points on the deciding structures, at 520 eV with 4×4×4 k-points. The moments were free, from one start in which none was reversed. There is no zero-point, thermal, spin–orbit or added dispersion term.", "known_errors": "r²SCAN missed 10 measured activation energies of solutes in Cu and Al by 0.23 eV on average (at worst 0.56 too low). No other host was checked. The search can miss a lower form or path. A second one, with other random starts and twice the effort, moved 3 of 97 barriers by over 0.1 eV. VASP, on the same structures, came within 0.02 eV of 18 r²SCAN barriers of closed-shell defects in hosts with a gap, on average, and 0.11 at worst.", "doubts": ["Some of these results are doubtful; see the notes after them."], "migration_barrier_eV": {"r2SCAN": 3.17}, "r2SCAN_barrier_is_for_travel": "in all three dimensions", "highest_hop_in_which_the_guest_moves": {"top_over_the_lowest_form_eV": {"r2SCAN": 3.0}, "top_over_its_own_lower_end_in_r2SCAN_as_relaxed_eV": 2.02}, "directions": {"about": "These are r²SCAN's as relaxed, and those by extent count from form A. Directions and planes are in the conventional cell, and stand for their equivalents, which together may span more dimensions than one path does. All but the lowest had a lighter search, and so are upper bounds.", "r2SCAN_barriers_by_extent_of_travel_eV": {"in all three dimensions": 2.8}}, "path": {"about": "Structures and energies here are r²SCAN's as relaxed, before the final single points, and energies count from form A. A letter stands for all of a form's copies by symmetry, and a hop may be taken either way. Up to five of the lowest forms are listed, with those on the path. Other atoms than those named may lie well off their sites.", "forms": {"A": {"r2SCAN_energy_eV": 0.0, "is": "V on a site of Ni, with a site of Ni empty 3.8 Å from its own. Nearest to the guest are 8 Si at 2.40 to 2.43 Å."}, "B": {"r2SCAN_energy_eV": 0.33, "is": "V between the sites, which leaves two sites empty, 3.8 Å apart. Nearest to the guest are 8 Si at 2.40 to 2.47 Å and at least 4 Ni at 2.74 to 2.75 Å."}, "C": {"r2SCAN_energy_eV": 0.49, "is": "V 0.5 Å from a site of Ni, with a site of Si empty 2.3 Å from its own, and a host atom on another element's site. Nearest to the guest are 7 Si at 2.34 to 2.58 Å."}, "D": {"r2SCAN_energy_eV": 0.64, "is": "V on a site of Ni, with a site of Si empty 4.5 Å from its own, and a host atom on another element's site. Nearest to the guest are 8 Si at 2.38 to 2.42 Å."}, "E": {"r2SCAN_energy_eV": 0.7, "is": "V between the sites, which leaves two sites empty, 2.3 Å apart, and a host atom on another element's site. Nearest to the guest are 8 Si at 2.39 to 2.51 Å and at least 4 Ni at 2.72 to 2.83 Å."}, "F": {"r2SCAN_energy_eV": 0.73, "is": "V between the sites, which leaves two sites empty, 2.3 Å apart, and a host atom on another element's site. Nearest to the guest are 8 Si at 2.39 to 2.52 Å and 5 Ni at 2.73 to 2.84 Å."}, "G": {"r2SCAN_energy_eV": 0.82, "is": "V on a site of Si, with a site of Ni empty 2.3 Å from its own, and a host atom on another element's site. Nearest to the guest are 7 Si at 2.42 to 2.74 Å and 2 Ni at 2.55 Å."}, "H": {"r2SCAN_energy_eV": 1.83, "is": "V between the sites, which leaves two sites empty, 2.3 Å apart, and a host atom on another element's site. Nearest to the guest are 8 Si at 2.38 to 2.50 Å and 5 Ni at 2.65 to 2.84 Å."}}, "hops": [{"hop": 1, "between": ["A", "C"], "largest_moves": "Si by 2.0 Å", "r2SCAN_energies_along_it_eV": [0.0, 0.17, 0.46, 0.62, 0.56, 0.49]}, {"hop": 2, "between": ["C", "G"], "largest_moves": "V by 1.7 Å", "r2SCAN_energies_along_it_eV": [0.49, 0.61, 0.9, 1.06, 0.93, 0.82]}, {"hop": 3, "between": ["E", "G"], "largest_moves": "V by 2.2 Å", "r2SCAN_energies_along_it_eV": [0.7, 1.01, 2.06, 2.72, 1.96, 1.04, 0.82]}, {"hop": 4, "between": ["E", "B"], "largest_moves": "Si by 2.1 Å", "r2SCAN_energies_along_it_eV": [0.7, 0.94, 1.29, 1.02, 0.52, 0.33]}, {"hop": 5, "between": ["E", "H"], "largest_moves": "Ni by 2.1 Å", "r2SCAN_energies_along_it_eV": [0.7, 1.04, 1.96, 2.53, 2.33, 1.94, 1.83]}, {"hop": 6, "between": ["H", "F"], "largest_moves": "Ni by 2.5 Å", "r2SCAN_energies_along_it_eV": [1.83, 2.01, 2.52, 2.8, 2.52, 1.62, 0.95, 0.73], "is_the_highest": true}], "a_sequence_of_hops_that_repeats": [1, 2, 3, 4, 4, 5, 6, 6, 5, 3, 2, 1], "at_the_highest_saddle": "Nearest to the guest are 8 Si at 2.37 to 2.56 Å and 5 Ni at 2.52 to 2.83 Å."}, "r2SCAN_as_relaxed_by_sites_in_the_supercell_eV": {"96": 2.8}, "structures": {"about": "The cells are the host's r²SCAN ones. The atoms are those within 4.5 Å of the guest, in Å from it, as r²SCAN relaxed them. The saddle needn't lie beside the lowest form.", "space_group": "Fm-3m (225)", "conventional_cell_ang": [[5.386, 0.0, 0.0], [0.0, 5.386, 0.0], [0.0, 0.0, 5.386]], "supercell_ang": [[0.0, 0.0, 10.772], [10.772, 0.0, 0.0], [0.0, 10.772, 0.0]], "lowest_form": ["V 0.00 0.00 0.00", "Si 1.39 1.39 1.37", "Si 1.39 1.39 -1.37", "Si -1.45 1.33 1.39", "Si -1.45 1.33 -1.39", "Si 1.33 -1.45 1.38", "Si 1.33 -1.45 -1.38", "Si -1.42 -1.42 1.36", "Si -1.42 -1.42 -1.36", "Ni 2.68 -0.07 -2.75", "Ni 2.68 -0.07 2.75", "Ni -0.07 2.68 2.76", "Ni -0.07 2.68 -2.76", "Ni -2.81 2.68 0.00", "Ni 2.68 -2.81 0.00", "Ni -0.06 -2.81 2.73", "Ni -0.06 -2.81 -2.73", "Ni -2.81 -0.06 -2.73", "Ni -2.81 -0.06 2.73", "Ni -2.80 -2.80 0.00", "Si 1.35 3.90 -1.30", "Si 3.90 1.35 1.30", "Si 1.35 3.90 1.30", "Si 3.90 1.35 -1.30", "Si -1.41 3.97 1.36", "Si -1.41 3.97 -1.36", "Si 1.29 1.28 4.04", "Si 3.97 -1.42 1.36", "Si 3.97 -1.42 -1.36", "Si 1.29 1.28 -4.04", "Si 1.29 -1.42 -4.04", "Si 1.29 -1.42 4.04", "Si -1.42 1.29 4.04", "Si -1.42 1.29 -4.04", "Si -1.41 -1.41 4.02", "Si -1.41 -1.41 -4.02"], "highest_saddle": ["V 0.00 0.00 0.00", "Si 1.27 1.39 -1.44", "Si 1.21 1.38 1.58", "Si -1.50 1.33 -1.36", "Si 1.07 -1.72 -1.33", "Si -1.50 1.32 1.46", "Si 2.44 -0.33 0.24", "Ni 0.63 -2.24 0.97", "Si -1.43 -1.45 1.49", "Si -1.50 -1.54 -1.38", "Ni -0.09 2.68 0.07", "Ni -0.11 -0.12 -2.71", "Ni -2.76 -0.14 0.04", "Ni -0.13 -0.06 2.83", "Si 3.89 1.28 -1.28", "Si 1.26 3.97 -1.31", "Si -1.23 -3.96 1.37", "Si 1.25 1.24 -4.02", "Si 3.91 -1.48 -1.33", "Si 3.94 1.29 1.42", "Si 1.26 3.99 1.42", "Si 1.28 -1.52 3.96", "Si -1.46 3.98 -1.28", "Si -1.41 -4.01 -1.27", "Si -1.47 1.26 -3.99", "Si 1.21 -4.11 -1.18", "Si 3.84 -1.65 1.60", "Si 1.24 -1.45 -4.05", "Si -1.43 4.00 1.41", "Si 1.25 1.26 4.12", "Si -4.13 1.24 -1.29"]}, "notes_on_the_results": {"doubts": ["The search reached its limit of time before it had tried every likely hop, so a lower path is likelier than usual.", "The final single points moved r²SCAN's barrier by +0.37 eV, so it depends on the k-points, or on which electronic state a run finds.", "In r²SCAN the search met a form with two or more host atoms on other elements' sites, 2.4 eV under the path's top. It doesn't follow such forms, and a path through them could be lower."]}, "warnings_in_any_run_including_those_set_aside": {"cutoff_below_recommended": "The cutoff of 420 eV is below the recommended 500 eV.", "lost_moment": "An atom or the cell lost its initial magnetic moment.", "neb_electronic_states": "The barrier may be based on energies from two different electronic states.", "neb_end_point": "The last end point is at least 0.107 eV higher than another geometry on the same side of the energy maximum, so the barrier from this end point is underestimated.", "changed_spin": "The magnetic moment of an atom or the cell changed by 0.3 Bohr magnetons between two SCF runs."}, "run_times": ["a stretch of the search, which is many r²SCAN relaxations and elastic bands, in our DFT code, 12 runs (95 atoms): 847 to 7,214 s each on 16 vCPUs (AMD EPYC).", "r²SCAN single point, at the higher cutoff and on the finer mesh, in our DFT code, 4 runs (95 atoms): 343 to 579 s each on 16 vCPUs (AMD EPYC)."]}